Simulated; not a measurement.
{"formula": "Sr2Cu3AgP4", "space_group": "P-4m2", "property": "Bader charges", "method": {"name": "r²SCAN, with Bader's analysis of the density", "program": "our DFT code", "known_error": "In our tests on over 100 crystals, our DFT code's and VASP's mean charges of an element differed by 0.01 e in the median, and by about 0.3 e at most, in perchlorates, where our DFT code's match a calculation with all the electrons."}, "notes": ["Sites are numbered by element in the order of the structure's list, and are given only where an element's atoms differ by 0.05 e or more.", "A Bader charge is not an oxidation state: in a salt it's usually smaller, and in an alloy it also counts how the atoms share the space.", "Our own script averages the atoms' charges, and gives any maximum of the density on a bond between two like atoms of a non-metal or metalloid to those atoms.", "Electrons between the atoms, as in an electride, count as an atom's unless the density has a maximum there."], "structure": {"cell": {"a": 4.226, "c": 9.875}, "sites": [["Sr", "2g", 0, 0.5, 0.2555], ["Cu", "1a", 0, 0, 0], ["Cu", "2g", 0, 0.5, 0.6148], ["Ag", "1b", 0.5, 0.5, 0], ["P", "1c", 0.5, 0.5, 0.5], ["P", "1d", 0, 0, 0.5], ["P", "2g", 0, 0.5, 0.8559]], "relaxed_in": "r²SCAN", "starting_structure": "a calculated one from the Alexandria database"}, "values": {"mean_charges_e": {"Sr": 1.42, "Cu": 0.17, "Ag": 0.0, "P": -0.84}, "charges_of_unlike_sites_e": {"Cu1": 0.22, "Cu2": 0.14, "P1": -0.65, "P2": -0.65, "P3": -1.02}, "mean_basin_volumes_Å3": {"Sr": 17.2, "Cu": 13.4, "Ag": 18.0, "P": 21.0}}, "ground_state": {"method": "r²SCAN", "program": "our DFT code", "energy_above_hull_meV_per_atom": 81, "magnetic_order": "none"}, "run_times": {"this_property": ["Our DFT code, r²SCAN single point with Bader charges (10 atoms, 486 k-points): 35 s on 4 vCPUs (AMD EPYC)."]}}